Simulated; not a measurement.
{"formula": "ScRhCuSi2", "space_group": "I-4m2", "property": "Bader charges", "method": {"name": "r²SCAN, with Bader's analysis of the density", "program": "our DFT code", "known_error": "In our tests on over 100 crystals, our DFT code's and VASP's mean charges of an element differed by 0.01 e in the median, and by about 0.3 e at most, in perchlorates, where our DFT code's match a calculation with all the electrons."}, "notes": ["A Bader charge is not an oxidation state: in a salt it's usually smaller, and in an alloy it also counts how the atoms share the space.", "Our own script averages the atoms' charges, and gives any maximum of the density on a bond between two like atoms of a non-metal or metalloid to those atoms.", "Electrons between the atoms, as in an electride, count as an atom's unless the density has a maximum there."], "values": {"mean_charges_e": {"Sc": 1.62, "Rh": -1.23, "Cu": -0.18, "Si": -0.11}, "mean_basin_volumes_Å3": {"Sc": 11.3, "Rh": 19.4, "Cu": 12.9, "Si": 15.6}}, "structure": {"cell": {"a": 3.864, "c": 10.012}, "sites": [["Sc", "2a", 0, 0, 0], ["Rh", "2c", 0, 0.5, 0.25], ["Cu", "2d", 0, 0.5, 0.75], ["Si", "4e", 0, 0, 0.3858]], "relaxed_in": "r²SCAN", "starting_structure": "a calculated one from the Open Quantum Materials Database"}, "ground_state": {"method": "r²SCAN", "program": "our DFT code", "energy_above_hull_meV_per_atom": 46, "magnetic_order": "none"}, "run_times": {"this_property": ["Our DFT code, r²SCAN single point with Bader charges (5 atoms, 1,200 k-points): 20 s on 4 vCPUs (AMD EPYC)."]}}